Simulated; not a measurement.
{"formula": "Ca2Zn12Al5", "space_group": "R-3m", "property": "plasma frequency and Fermi velocity", "method": {"name": "r²SCAN", "program": "The DFT code and BoltzTraP2 26.3.1", "known_error": "In our tests on 28 metals, its plasma frequencies missed the measured ones by 13% in the median and were mostly too high, most of all in the magnets Fe and FeSn, at 1.7 and 2.6 times the measured."}, "notes": ["BoltzTraP2 interpolated the bands from 1353 irreducible k-points. The sums over the Fermi surface are at 300 K, without spin–orbit coupling. The plasma frequency is Drude's, unscreened. All electrons are taken to have one mean free path λ, which isn't calculated. Correlations that make electrons heavier are left out."], "values": {"plasma_frequency_eV": 4.29, "rms_fermi_velocity_1e5_m_per_s": 7.21, "resistivity_times_mean_free_path_1e-16_ohm_m2": 20.8, "lowest_plasma_frequency_eV": 4.26, "highest_plasma_frequency_eV": 4.35, "resistivity_times_mean_free_path_along_best_axis_1e-16_ohm_m2": 20.4, "resistivity_times_mean_free_path_along_worst_axis_1e-16_ohm_m2": 21.8}, "structure": {"cell": {"a": 9.04, "c": 13.188}, "sites": [["Ca", "6c", 0, 0, 0.3369], ["Zn", "18f", 0.2993, 0, 0], ["Zn", "18h", 0.1628, 0.8372, 0.4878], ["Al", "6c", 0, 0, 0.0989], ["Al", "9d", 0.5, 0, 0.5]], "relaxed_in": "r²SCAN", "starting_structure": "a calculated one from the Alexandria database"}, "ground_state": {"method": "r²SCAN", "program": "dft", "energy_above_hull_meV_per_atom": 32, "magnetic_order": "none"}, "notes_on_the_results": {"notes": ["The plasma frequency is 4.26 eV in the ab plane and 4.35 along c, with a root mean square of 4.29. On their own k-mesh, these sums have 0.22 states per eV and atom at the Fermi level.", "The resistivity times λ is 20.4 × 10⁻¹⁶ Ω m² in the ab plane and 21.8 along c, with a harmonic mean of 20.8."]}, "run_times": {"this_property": ["r²SCAN single point with band energies, 9 runs (19 atoms, 175 k-points): from 13 s (bands at 35 k-points) to 79 s (bands at 1,353 k-points) on 16 vCPUs (AMD EPYC), summing to 6.1 min.", "BoltzTraP2, band interpolation and Boltzmann transport, 5 runs (19 atoms, 8 bands): from 4 s (35 irreducible k-points) to 17 s (1,353 irreducible k-points) on 4 vCPUs (AMD EPYC), summing to 41 s.", "Together these used 1.7 vCPU-hours."]}}